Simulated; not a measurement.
{"property": "migration barrier of a dopant or an impurity", "host": "ZnTe", "host_structure": "zinc-blende", "guest": "Ni", "defect": "interstitial Ni", "charge": 0, "unpaired_electrons": 0, "choice_of_charge": "A rough first look in r²SCAN tried the charges +2, +1 and 0. This one was taken as the lowest of those over part of the gap. It needn't be the stable one at a given Fermi level.", "definition": "The highest point of the lowest path that was found on which the guest can travel without end in at least one direction, counted from the defect's lowest form (a form is a relaxed local minimum), at a fixed charge and spin. As for diffusion in equilibrium, the path needn't pass through that form, though a guest that starts there has to get out of it first. The guest may take a host atom's site while that atom stays beside it (within 3.3 Å for the lowest form, unless the path has a lower one, and about 4.7 Å on the way, or 0.3 Å more in the larger cell). It leaves out the energy to form the defect, and any trapping at others.", "method": "Plane-wave PAW DFT in our DFT code, on the host's r²SCAN lattice, with the supercell fixed and all atoms free. Forms were relaxed from many starts and joined by climbing-image elastic bands, in r²SCAN at 420 eV, in 64 sites with 2×2×2 k-points. The search then went on from its low forms and hops in 128 sites with one mean-value k-point. In all it took 54 relaxations and 21 bands in r²SCAN. r²SCAN's barrier is from single points on the deciding structures, at 520 eV with 2×2×2 k-points. HSE06's adds to each of those the change from r²SCAN to HSE06 in the 64-site cell, where both relaxed the forms and the bands. HSE06 had no search of its own. The barrier has no spin polarisation. Single points at 420 eV, with the searches' k-points, then tested the lowest form and the highest saddle against r²SCAN's triplet and, if that lay under 2.5 eV above, against a start with opposite spins. Warnings about magnetism can come from those. There is no zero-point, thermal, spin–orbit or added dispersion term.", "known_errors": "Against measured barriers of interstitials, r²SCAN missed 13 in covalent semiconductors, mostly silicon, by 0.11 eV on average (at worst 0.75 too low); 5 of H, Li and He in TiO₂, SnO₂ and In₂O₃ by 0.42 eV on average (at worst 1.15 too low); and 10 loosely measured ones, most in nitrides, by 0.43 eV on average (at worst 1.15 too low). HSE06 did about as well. None was of a halogen or in HfO₂, ZrO₂ or Al₂O₃, and a measured barrier can include trapping or be along a harder direction. The search can miss a lower form or path. A second one, with other random starts and twice the effort, moved 3 of 97 barriers by over 0.1 eV. VASP, on the same structures, came within 0.02 eV of 18 r²SCAN barriers of closed-shell defects in hosts with a gap, on average, and 0.11 at worst.", "migration_barrier_eV": {"r2SCAN": 0.4, "HSE06": 0.4}, "r2SCAN_barrier_is_for_travel": "in all three dimensions", "directions": {"about": "These are r²SCAN's as relaxed, and those by extent count from form A. Directions and planes are in the conventional cell, and stand for their equivalents, which together may span more dimensions than one path does. All but the lowest had a lighter search, and so are upper bounds.", "r2SCAN_barriers_by_extent_of_travel_eV": {"in all three dimensions": 0.45}}, "path": {"about": "Structures and energies here are r²SCAN's as relaxed, before the final single points, and energies count from form A. A letter stands for all of a form's copies by symmetry, and a hop may be taken either way. Up to five of the lowest forms are listed, with those on the path. Other atoms than those named may lie well off their sites.", "forms": {"A": {"r2SCAN_energy_eV": 0.0, "is": "Ni between the sites. Nearest to the guest are 3 Zn at 2.51 to 2.52 Å and 3 Te at 2.57 Å."}, "B": {"r2SCAN_energy_eV": 0.41, "is": "Ni between the sites. Nearest to the guest are 1 Zn at 2.23 Å and 3 Te at 2.57 to 2.58 Å."}, "C": {"r2SCAN_energy_eV": 0.43, "is": "Ni 0.3 Å from a site of Zn, with a displaced Zn atom 2.3 Å from it. Nearest to the guest are 1 Zn at 2.30 Å and 4 Te at 2.53 to 2.62 Å."}}, "hops": [{"hop": 1, "between": ["A", "A"], "largest_moves": "Ni by 2.3 Å", "r2SCAN_energies_along_it_eV": [0.0, 0.14, 0.44, 0.45, 0.36, 0.14, 0.05], "is_the_highest": true}, {"hop": 2, "between": ["A", "A"], "largest_moves": "Ni by 2.1 Å", "r2SCAN_energies_along_it_eV": [0.0, 0.15, 0.37, 0.22, 0.06, 0.0]}], "a_sequence_of_hops_that_repeats": [1, 2], "at_the_highest_saddle": "Nearest to the guest are 1 Zn at 2.26 Å and 3 Te at 2.56 to 2.72 Å."}, "r2SCAN_as_relaxed_by_sites_in_the_supercell_eV": {"64": 0.41, "128": 0.45, "64, for the larger cell's form and saddle": 0.41}, "structures": {"about": "The cells are the host's r²SCAN ones. The atoms are those within 4.5 Å of the guest, in Å from it, as r²SCAN relaxed them. The saddle needn't lie beside the lowest form.", "space_group": "F-43m (216)", "conventional_cell_ang": [[6.114, 0.0, 0.0], [0.0, 6.114, 0.0], [0.0, 0.0, 6.114]], "supercell_ang": [[0.0, 12.227, 12.227], [12.227, 0.0, 12.227], [12.227, 12.227, 0.0]], "lowest_form": ["Ni 0.00 0.00 0.00", "Zn -2.31 0.70 0.70", "Zn 0.71 -2.31 0.70", "Zn 0.71 0.70 -2.31", "Te -0.77 -0.78 2.33", "Te -0.77 2.33 -0.78", "Te 2.33 -0.78 -0.78", "Te 2.27 2.27 2.27", "Zn 0.77 0.76 3.82", "Zn 0.77 3.83 0.76", "Zn 3.83 0.76 0.76", "Te -3.87 -0.81 -0.81", "Zn -2.33 -2.33 -2.33", "Te -0.81 -3.87 -0.81", "Te -0.81 -0.81 -3.87"], "highest_saddle": ["Ni 0.00 0.00 0.00", "Zn 1.44 -1.23 1.23", "Te -0.33 0.53 2.48", "Te -0.33 -2.48 -0.53", "Te 2.61 0.54 -0.54", "Zn -1.81 2.04 0.89", "Zn -1.81 -0.89 -2.04", "Zn 1.11 2.08 -2.08", "Te -3.44 0.59 -0.59", "Te -0.37 3.67 -0.59", "Te -0.37 0.59 -3.67"]}, "warnings_in_any_run_including_those_set_aside": {"cutoff_below_recommended": "The cutoff of 420 eV is below the recommended 500 eV.", "neb_end_point": "The last end point has a residual force of 0.0512 eV/Å, so the barrier from this end point is underestimated.", "lost_moment": "An atom or the cell lost its initial magnetic moment."}, "run_times": ["a first look at one charge, with several r²SCAN relaxations side by side, in our DFT code (65 atoms): 1,208 s on 16 vCPUs (AMD EPYC).", "a stretch of the search, which is many r²SCAN relaxations and elastic bands, in our DFT code, 3 runs (65 to 129 atoms): 2,099 to 6,590 s each on 16 vCPUs (AMD EPYC).", "r²SCAN single point, in our DFT code, 2 runs (65 atoms): 93 to 154 s each on 16 vCPUs (AMD EPYC).", "r²SCAN single point, at the higher cutoff and on the finer mesh, in our DFT code, 3 runs (129 atoms): 247 to 331 s each on 16 vCPUs (AMD EPYC).", "relaxations in r²SCAN and then in HSE06, in our DFT code (65 atoms): 519 s on 16 vCPUs (AMD EPYC).", "elastic bands in r²SCAN and then in HSE06, with their ends' relaxations, in our DFT code, 2 runs (65 atoms): 861 to 1,086 s each on 32 vCPUs (AMD EPYC).", "HSE06 single point, in our DFT code (65 atoms): 370 s on 16 vCPUs (AMD EPYC).", "r²SCAN single points that test a closed shell against spin-polarised states, in our DFT code (129 atoms): 623 s on 16 vCPUs (AMD EPYC).", "r²SCAN and HSE06 single points that test a closed shell against spin-polarised states, in our DFT code, 2 runs (65 atoms): 2,285 to 2,332 s each on 16 vCPUs (AMD EPYC)."]}